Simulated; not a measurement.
{"formula": "Al0.933B0.067N", "space_group": "P6_3mc", "property": "random alloy", "of": {"alloy": "Al1-xBxN", "x": 0.067}, "method": {"name": "r²SCAN on a special quasirandom cell of 120 atoms, at 0 K and without the entropy of mixing; the gap is HSE06's without spin–orbit coupling, self-consistent on one k-point, plus what a dense mesh adds in the end members, and with degenerate band edges averaged", "program": "The DFT code, and icet 4.0 for the arrangement", "known_error": "In our tests on 14 alloys of tetrahedral semiconductors, the gap (with spin–orbit coupling, where that was calculated) was on average 0.2 eV narrower than the measured one (mostly at low temperature)."}, "notes": ["In our tests two codes' mixing energies differed by up to 1.3 meV per atom, which here would be 0.04 eV in the interaction parameter.", "The cell holds only 4 B atoms, so it is a rough stand-in for a random alloy, above all for the bowing.", "The distances are means over each shared site's 4 nearest atoms.", "The formation energy is relative to fcc Al, α-rhombohedral B and N₂ molecules.", "Our list of phases has no other structure of this formula, so none was compared."], "values": {"band_gap_eV": 5.65, "band_gap_with_spin_orbit_eV": 5.65, "gap_type": "direct", "valence_top_at": "Γ", "conduction_bottom_at": "Γ", "bowing_at_this_x_eV": 3.93, "end_members_gaps_in_this_structure_eV": {"AlN": 5.6, "BN": 6.53}, "mixing_energy_meV_per_atom": 59.8, "interaction_parameter_eV_per_shared_site": 1.922, "formation_energy_eV_per_atom": -1.549, "density_g_per_cm3": 3.29, "volume_Å3_per_atom": 10.07, "volume_above_vegards_law_percent": 0.2, "mean_nearest_neighbour_distances_Å": {"Al–N": 1.89, "B–N": 1.67}}, "structure": {"cell": {"a": 3.073, "c": 4.926}, "sites": [[{"Al": 0.933, "B": 0.067}, "2b", "1/3", "2/3", 0], ["N", "2b", "1/3", "2/3", 0.3813]], "relaxed_in": "r²SCAN", "starting_structure": "one between the relaxed AlN and BN, both begun in the structure of AlN, which is a measured one from the Crystallography Open Database"}, "ground_state": {"method": "r²SCAN", "program": "dft", "energy_above_hull_meV_per_atom": 65}, "notes_on_the_results": {"notes": ["The bowing is of the gap at Γ, which is 5.60 eV in AlN and 10.10 in BN.", "Among measured and predicted phases the hull is of AlN (P6_3mc) and BN (P6_3/mmc), and lies 5 meV per atom below the end members in this structure, from which the mixing energy is taken.", "The structure is the supercell's average, in AlN's symmetry, and the atoms lie up to 0.26 Å from its sites. A learned potential took the relaxation's first steps, and DFT finished it."]}, "run_times": {"this_property": ["r²SCAN single point, 6 runs (4 atoms): from 4 s (320 k-points, spin-polarised) to 5 s (1,152 k-points) on 4 vCPUs, summing to 25 s.", "r²SCAN relaxation, 2 runs (4 atoms, 5 steps): 4 s (486 k-points) and 5 s (320 k-points) on 4 vCPUs.", "r²SCAN relaxation (120 atoms, 2×2×2 k-mesh, 4 steps): 28 s on 16 vCPUs (AMD EPYC).", "r²SCAN single point with band energies, 7 runs (4 atoms): from 3 s (486 k-points, bands at 22 k-points) to 6 s (320 k-points, bands at 3 k-points) on 4 vCPUs, summing to 30 s.", "r²SCAN single point with band energies (120 atoms, 1 k-point, bands at 4 k-points): 20 s on 16 vCPUs (AMD EPYC).", "The learned potential PET-MAD, first guess at the structure, which DFT may not use (4 atoms): 13 s on 4 vCPUs (Intel Xeon).", "The learned potential PET-MAD, relaxations of the shaken end members, with the choice of their supercell (120 atoms): 43 s on 4 vCPUs (Intel Xeon).", "HSE06 single point with band energies, 4 runs (4 atoms, bands at 3 k-points): from 3 s (320 k-points) to 5 s (30 k-points) on 16 vCPUs (AMD EPYC), summing to 15 s.", "icet and the learned potential PET-MAD, search for a special quasirandom structure, and its relaxation to start DFT from (120 atoms): 38 s on 4 vCPUs (Intel Xeon).", "r²SCAN+SOC single point with band energies, 2 runs (4 atoms, 30 k-points, bands at 3 k-points): 4 to 5 s each on 4 vCPUs (AMD EPYC).", "HSE06 single point with unfolded bands (120 atoms, 1 k-point, bands at 2 k-points): 5.2 min on 16 vCPUs (AMD EPYC).", "Together these used 1.9 vCPU-hours.", "Its runs, timed or not, include those on its pure end members."]}}